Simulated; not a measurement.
{"material": "amorphous SiO₂/largely crystalline HfO₂ with an oxide layer of 75% Pa and 25% Nb", "family": "dipole layers between amorphous silica and largely crystalline hafnia", "design": {"dopant": "Nb", "codopant": "Pa", "share": 75}, "added_cations_1e14_per_cm2": {"Nb": 1.81, "Pa": 5.44}, "method": "Learned potentials made this structure. NEP89 quenched the two films, and PET-MAD relaxed them, and then, with every mass set to 25 u, melted the middle of the stack at 5000 K, held it at 3200 K for 4.5 ps, cooled it to 1400 K in 9 ps and then to 100 K, and relaxed it. r²SCAN at 500 eV (PAW, Γ point, dipole correction) then relaxed it for up to 12 steps, towards 0.12 eV/Å. Atoms tagged 0 stayed where the potentials put them, and those tagged 2 moved as one body. The undoped stacks' and crystalline oxides' values were calculated beforehand in the DFT code, with the same PAW files. A threshold shift is the vacuum step of a blank, which is the same stack with a layer of HfO₂, less this stack's.", "check_against_measurements": "This method missed its check: for six elements, differences between mean shifts were 0.32 V off, where 0.25 was allowed and predicting no change gives 0.44. That supports a large change's direction, and not its size. The other quantities are unchecked. No measured shift was compared for Nb. No measured shift was compared for Pa.", "limits": "There is no silicon channel, gate metal or fixed charge, and the layer was put at the interface by hand. The potentials have no explicit long-range electrostatics. PET-MAD's energies favour large dipoles more than r²SCAN's do, so it probably exaggerates differences between layers. The slab's free faces can set its gap. The melt's height is fixed by an assumed volume for each oxide, which the added thickness mostly repeats.", "note": "This is one small glass. Its step scatters from glass to glass by 0.6 to 1.2 V, depending on the layer, so only the mean of many is a prediction. A state's shares are as the DFT code divides it among the atoms, and another division would give other shares.", "zero_of_the_shifts": "The blank only adds HfO₂ to HfO₂, which should shift nothing, yet its vacuum step lies 0.26 ± 0.05 V from that of the stack with no layer, for an unknown cause. So the zero of these shifts is unsure by about that much, and those from the blank were mostly more negative than the measured ones. This layer's mean shift is negative from the blank and positive from the stack with no layer, so the calculation doesn't show which way it moves a threshold.", "threshold_shift_of_all_cells_V": {"mean": -0.155, "standard_error": 0.06, "cells": 128, "mean_from_the_stack_with_no_layer": 0.11}, "r2SCAN": {"vacuum_step_hafnia_less_silica_eV": -1.764, "slab_gap_eV": 2.899, "highest_filled_state_shares": {"O": 0.95, "Si": 0.0, "Hf": 0.04, "Pa": 0.0, "Nb": 0.0}, "lowest_empty_state_shares": {"O": 0.12, "Si": 0.0, "Hf": 0.02, "Pa": 0.86, "Nb": 0.0}, "threshold_shift_V": 0.22, "largest_force_left_eV_per_angstrom": 0.061, "dopants": {"Nb": {"effective_coordination_number": 4.51, "oxygen_bond_angstrom": 1.907, "share_of_its_oxygens_on_Si": 0.44, "share_of_its_oxygens_on_Hf": 0.22}, "Pa": {"effective_coordination_number": 5.84, "oxygen_bond_angstrom": 2.188, "share_of_its_oxygens_on_Si": 0.27, "share_of_its_oxygens_on_Hf": 0.76}}, "Si_O_Si_bridges": 41, "oxygens_on_one_Si": 14, "O_O_bonds": 0}, "structure_from_the_learned_potentials": {"cell_angstrom": [10.5, 10.5, 30.0], "elements": "O Si Si Si O O O Si O O O O O O O Si O O Si Si O O Si O O Si O O Si O Si O Si O Si O O O Si O O O O O Si Si O O O Si O O O O Si O O Si O O O O O Si O Si O Si Si Si O O O O O Hf O Hf O O Hf Hf Hf Hf Hf O O O Hf O O O O Hf O Hf O O O O O O O O O O O O O Hf O Hf Hf O Hf Hf O O O O Hf Hf O O O Hf O O Hf O Hf Hf Hf O O O Hf O O O O Hf O O O O O Pa O O O O O Pa O Nb O O Nb Pa Pa O O O O O O Pa O O O Pa", "tags": "1110101001101010110001001000111010000111111011110110101010000101001110101111211111112121212222212212122212221221222111112111222111222211221221211111111111111111111111111111", "positions_angstrom": [[2.429, 8.373, 12.266], [5.99, 9.088, 10.519], [2.557, 9.349, 13.562], [6.634, 8.382, 7.607], [5.53, 1.667, 13.205], [3.826, 2.789, 8.922], [7.262, 8.562, 11.419], [9.465, 2.589, 8.375], [0.504, 2.255, 7.911], [8.622, 1.386, 13.944], [0.65, 5.783, 10.447], [0.215, 10.23, 7.869], [4.507, 8.373, 10.304], [9.564, 5.928, 6.188], [5.59, 0.004, 11.181], [0.152, 10.073, 6.233], [0.107, 1.94, 12.26], [7.644, 4.281, 11.361], [8.408, 1.641, 5.938], [4.251, 2.934, 7.383], [5.741, 6.997, 7.609], [3.638, 10.48, 13.251], [5.97, 5.375, 7.53], [7.142, 5.053, 6.466], [5.878, 6.077, 11.503], [5.689, 0.572, 6.2], [8.088, 7.968, 7.064], [10.138, 7.206, 8.498], [10.165, 1.203, 10.903], [2.35, 3.79, 10.81], [6.255, 4.765, 10.629], [8.391, 1.663, 7.573], [3.72, 2.996, 10.504], [6.766, 9.087, 9.05], [2.854, 0.858, 6.246], [1.548, 0.157, 5.574], [4.211, 0.313, 5.53], [1.031, 0.8, 10.095], [0.358, 7.297, 9.928], [0.229, 7.319, 19.252], [5.078, 3.718, 10.96], [9.846, 7.968, 10.998], [0.214, 2.232, 14.928], [4.683, 4.481, 7.083], [9.835, 2.436, 13.583], [3.07, 7.836, 10.854], [1.238, 4.561, 15.888], [9.347, 2.233, 9.944], [3.076, 2.492, 6.321], [7.398, 4.769, 16.715], [1.55, 5.262, 12.889], [6.43, 4.784, 8.966], [1.808, 8.069, 9.814], [9.149, 4.119, 7.979], [7.925, 4.56, 12.942], [2.651, 0.53, 7.856], [3.177, 6.227, 11.034], [9.586, 7.378, 6.965], [9.504, 0.503, 5.54], [8.792, 3.213, 5.54], [6.974, 1.133, 5.35], [3.61, 1.623, 11.308], [6.045, 9.573, 6.695], [4.62, 0.775, 12.241], [5.433, 1.809, 7.237], [8.686, 4.574, 6.485], [9.208, 10.452, 11.254], [8.804, 8.957, 11.737], [1.909, 5.243, 11.317], [1.196, 0.878, 8.49], [5.416, 2.096, 16.658], [10.424, 8.464, 6.068], [6.714, 2.175, 19.005], [8.532, 8.748, 16.103], [1.578, 2.564, 20.845], [5.057, 6.016, 18.061], [10.3, 1.321, 22.835], [3.437, 3.857, 20.346], [5.083, 2.788, 21.071], [8.629, 2.692, 20.972], [2.904, 8.791, 17.098], [1.625, 1.374, 19.068], [6.235, 8.944, 16.528], [6.66, 9.007, 20.306], [6.8, 5.1, 24.224], [6.792, 3.967, 13.936], [5.051, 9.052, 24.588], [5.01, 10.251, 20.119], [5.051, 7.684, 23.118], [3.358, 4.88, 18.375], [3.295, 3.849, 22.638], [6.8, 6.567, 22.829], [10.303, 3.849, 22.641], [10.299, 5.098, 24.226], [3.298, 1.32, 22.832], [0.023, 3.241, 16.795], [5.047, 3.802, 24.588], [1.552, 9.048, 24.59], [7.238, 4.942, 18.376], [10.299, 6.568, 22.833], [6.591, 7.506, 18.684], [1.552, 3.801, 24.6], [1.549, 0.991, 24.65], [8.55, 0.995, 24.649], [1.45, 1.986, 17.238], [8.546, 6.246, 24.647], [6.807, 3.847, 22.64], [5.051, 0.993, 24.642], [9.204, 1.05, 16.909], [5.05, 2.434, 23.117], [6.807, 9.097, 22.635], [5.043, 1.025, 18.34], [1.549, 7.683, 23.115], [1.548, 6.245, 24.648], [8.55, 7.685, 23.116], [10.232, 8.894, 20.533], [1.895, 6.983, 16.801], [1.583, 8.267, 21.072], [1.67, 5.062, 20.423], [2.65, 10.1, 18.892], [10.3, 10.345, 24.221], [3.432, 8.911, 20.454], [4.663, 7.564, 16.827], [3.531, 2.229, 19.105], [3.301, 6.569, 22.833], [6.802, 10.348, 24.22], [10.302, 9.097, 22.634], [0.132, 0.18, 19.818], [10.386, 3.96, 20.413], [8.462, 7.825, 20.97], [1.549, 2.436, 23.124], [8.552, 2.438, 23.122], [3.299, 10.344, 24.22], [8.555, 3.803, 24.599], [1.045, 9.684, 16.627], [8.372, 6.062, 16.409], [3.299, 5.097, 24.224], [6.803, 1.319, 22.83], [5.089, 7.865, 21.021], [5.051, 6.245, 24.65], [8.553, 9.051, 24.591], [1.698, 6.035, 18.575], [3.299, 9.096, 22.633], [2.831, 8.468, 14.905], [6.585, 7.554, 14.957], [6.744, 10.127, 18.26], [1.073, 10.01, 13.834], [8.725, 6.787, 18.709], [10.428, 7.0, 14.757], [4.498, 10.068, 16.974], [5.149, 5.138, 20.063], [8.772, 5.227, 20.391], [4.994, 8.214, 12.931], [6.882, 3.878, 20.403], [8.923, 8.825, 13.378], [8.631, 7.42, 14.733], [6.618, 10.447, 15.311], [5.828, 5.046, 16.441], [5.617, 6.685, 13.376], [6.632, 1.991, 14.974], [1.997, 6.136, 14.763], [3.228, 7.552, 18.932], [8.938, 8.918, 18.78], [9.369, 3.966, 13.368], [4.097, 5.873, 14.152], [10.47, 4.929, 18.286], [7.878, 6.164, 13.318], [10.172, 10.389, 15.341], [10.189, 2.578, 18.908], [8.046, 10.486, 20.698], [8.266, 3.446, 16.382], [8.57, 0.861, 18.951]]}, "structure_after_r2SCAN": {"cell_angstrom": [10.5, 10.5, 30.0], "elements": "O Si Si Si O O O Si O O O O O O O Si O O Si Si O O Si O O Si O O Si O Si O Si O Si O O O Si O O O O O Si Si O O O Si O O O O Si O O Si O O O O O Si O Si O Si Si Si O O O O O Hf O Hf O O Hf Hf Hf Hf Hf O O O Hf O O O O Hf O Hf O O O O O O O O O O O O O Hf O Hf Hf O Hf Hf O O O O Hf Hf O O O Hf O O Hf O Hf Hf Hf O O O Hf O O O O Hf O O O O O Pa O O O O O Pa O Nb O O Nb Pa Pa O O O O O O Pa O O O Pa", "tags": "1110101001101010110001001000111010000111111011110110101010000101001110101111211111112121212222212212122212221221222111112111222111222211221221211111111111111111111111111111", "positions_angstrom": [[2.616, 8.312, 12.246], [6.089, 9.082, 10.533], [2.785, 9.34, 13.49], [6.634, 8.382, 7.607], [5.686, 1.731, 13.144], [3.826, 2.789, 8.922], [7.388, 8.542, 11.399], [9.465, 2.589, 8.375], [0.504, 2.255, 7.911], [8.869, 1.429, 13.921], [0.735, 5.792, 10.41], [0.215, 10.23, 7.869], [4.601, 8.391, 10.321], [9.564, 5.928, 6.188], [5.759, 0.022, 11.169], [0.152, 10.073, 6.233], [0.286, 1.929, 12.19], [7.762, 4.27, 11.269], [8.408, 1.641, 5.938], [4.251, 2.934, 7.383], [5.741, 6.997, 7.609], [3.865, 10.47, 13.217], [5.97, 5.375, 7.53], [7.142, 5.053, 6.466], [6.01, 6.073, 11.486], [5.689, 0.572, 6.2], [8.088, 7.968, 7.064], [10.138, 7.206, 8.498], [10.231, 1.208, 10.871], [2.412, 3.759, 10.828], [6.33, 4.747, 10.61], [8.391, 1.663, 7.573], [3.789, 2.988, 10.499], [6.766, 9.087, 9.05], [2.854, 0.858, 6.246], [1.548, 0.157, 5.574], [4.211, 0.313, 5.53], [1.083, 0.766, 10.084], [0.436, 7.304, 9.883], [0.622, 7.282, 19.141], [5.143, 3.718, 10.968], [9.975, 7.997, 10.98], [0.51, 2.246, 14.812], [4.683, 4.481, 7.083], [10.072, 2.466, 13.513], [3.164, 7.815, 10.78], [1.497, 4.609, 15.773], [9.384, 2.242, 9.949], [3.076, 2.492, 6.321], [7.745, 4.769, 16.602], [1.715, 5.314, 12.834], [6.43, 4.784, 8.966], [1.887, 8.079, 9.775], [9.149, 4.119, 7.979], [8.138, 4.57, 12.822], [2.651, 0.53, 7.856], [3.28, 6.204, 10.895], [9.586, 7.378, 6.965], [9.504, 0.503, 5.54], [8.792, 3.213, 5.54], [6.974, 1.133, 5.35], [3.721, 1.598, 11.279], [6.045, 9.573, 6.695], [4.784, 0.808, 12.193], [5.433, 1.809, 7.237], [8.686, 4.574, 6.485], [9.251, 10.485, 11.237], [8.921, 8.976, 11.698], [2.009, 5.246, 11.247], [1.196, 0.878, 8.49], [5.819, 2.112, 16.606], [10.424, 8.464, 6.068], [7.155, 2.139, 18.922], [8.876, 8.751, 15.992], [1.973, 2.519, 20.687], [5.43, 6.047, 17.955], [10.717, 1.265, 22.674], [3.834, 3.828, 20.204], [5.492, 2.758, 20.911], [9.024, 2.646, 20.805], [3.25, 8.809, 16.976], [2.03, 1.363, 18.896], [6.602, 8.974, 16.418], [7.078, 8.969, 20.175], [7.217, 5.044, 24.062], [7.033, 3.987, 13.842], [5.468, 8.996, 24.427], [5.426, 10.214, 20.005], [5.468, 7.628, 22.956], [3.754, 4.86, 18.244], [3.712, 3.793, 22.476], [7.216, 6.511, 22.668], [10.72, 3.793, 22.479], [10.716, 5.042, 24.065], [3.715, 1.264, 22.671], [0.37, 3.23, 16.673], [5.464, 3.746, 24.427], [1.969, 8.992, 24.428], [7.602, 4.937, 18.258], [10.716, 6.512, 22.672], [6.996, 7.486, 18.566], [1.969, 3.745, 24.439], [1.966, 0.935, 24.489], [8.966, 0.939, 24.488], [1.882, 2.07, 17.1], [8.963, 6.19, 24.486], [7.224, 3.791, 22.479], [5.468, 0.937, 24.481], [9.623, 1.05, 16.819], [5.467, 2.378, 22.955], [7.224, 9.041, 22.473], [5.459, 1.009, 18.257], [1.966, 7.627, 22.953], [1.966, 6.189, 24.486], [8.967, 7.629, 22.954], [10.635, 8.881, 20.382], [2.263, 6.986, 16.698], [1.993, 8.255, 20.923], [2.06, 5.016, 20.285], [3.033, 10.074, 18.768], [10.717, 10.289, 24.059], [3.841, 8.871, 20.31], [5.039, 7.593, 16.725], [3.931, 2.193, 18.975], [3.718, 6.513, 22.672], [7.219, 10.292, 24.058], [10.719, 9.041, 22.472], [0.534, 0.155, 19.624], [10.775, 3.93, 20.276], [8.88, 7.752, 20.799], [1.966, 2.38, 22.963], [8.969, 2.382, 22.96], [3.716, 10.288, 24.058], [8.972, 3.747, 24.437], [1.39, 9.727, 16.504], [8.728, 6.062, 16.302], [3.716, 5.041, 24.063], [7.22, 1.263, 22.668], [5.503, 7.821, 20.863], [5.468, 6.189, 24.489], [8.97, 8.995, 24.429], [2.091, 5.999, 18.444], [3.716, 9.04, 22.471], [3.109, 8.471, 14.827], [6.909, 7.56, 14.875], [7.171, 10.136, 18.15], [1.316, 10.028, 13.743], [9.14, 6.766, 18.576], [10.749, 7.091, 14.629], [4.867, 10.077, 16.896], [5.535, 5.102, 19.944], [9.153, 5.186, 20.239], [5.212, 8.222, 12.93], [7.266, 3.859, 20.263], [9.125, 8.866, 13.33], [8.922, 7.403, 14.622], [6.895, 10.461, 15.169], [6.186, 5.072, 16.321], [5.86, 6.698, 13.346], [6.868, 2.006, 14.845], [2.27, 6.173, 14.655], [3.623, 7.503, 18.812], [9.328, 8.878, 18.642], [9.588, 3.975, 13.23], [4.343, 5.866, 14.085], [10.837, 4.925, 18.168], [8.161, 6.172, 13.204], [10.447, 10.382, 15.254], [10.57, 2.554, 18.769], [8.546, 10.382, 20.595], [8.588, 3.446, 16.235], [8.993, 0.852, 18.872]]}, "run_times": ["melt and quench of 2 cells with the learned potential PET-MAD, 64 runs (172 atoms): 2,257 to 5,533 s each on 4 vCPUs (AMD EPYC, Intel Xeon).", "r²SCAN relaxation, 128 runs (172 atoms): 308 to 2,374 s each on 16 vCPUs (AMD EPYC, Intel Xeon).", "HSE06 single point, 4 runs (172 atoms): 555 to 691 s each on 16 vCPUs (AMD EPYC)."]}